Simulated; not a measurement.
{"formula": "NiCu3", "space_group": "R-3m", "property": "orbital make-up of the electronic states", "method": {"name": "r²SCAN, with Löwdin's projections of the states", "program": "our DFT code", "known_error": "In our tests on 61 crystals, our DFT code and VASP agreed within 0.05 eV on a centre and 1 point on a share nine times in ten, but another choice of orbitals often changes a share by 10 to 60% of itself, and typically moves a centre by 0.1 eV, or by 0.3 for an early metal's d and 0.7 for a metal's p."}, "notes": ["Our DFT code projects the states on free atoms' orbitals, made orthogonal by Löwdin's method, and our own script averages over energy, so counts and shares are approximate.", "A shell's centre is the mean energy of the middle 80% of its filled states, over all its element's atoms, and its marks are the means around their 10% and 90% points. Its count includes its share of the bonds, so a formally empty shell has one too.", "Energies are from the Fermi level, and states are counted down to −12 eV. A shell may have gaps between its marks, so its centre is a mean and needn't be a level. Weight in a distant band can pull a mark far out, and the centre too.", "Densities of states are of both spins, and are converged to about 5%, except beside narrow peaks and in dips. Those at the Fermi level are averaged over about 0.1 eV, so beside a steep edge they take in its tail.", "The rest of the states lies in shells that aren't named, such as most elements' outer s, or in no orbital, as between the atoms. Most metals' empty p shells aren't projected on, so their neighbours' counts and shares take in part of that weight."], "structure": {"cell": {"a": 7.968, "c": 2.438}, "sites": [["Ni", "3a", 0, 0, 0], ["Cu", "9e", 0.5, 0, 0]], "relaxed_in": "r²SCAN", "starting_structure": "a calculated one from the Alexandria database"}, "values": {"filled_shells": {"Ni 3d": {"electrons_per_atom": 9.0, "centre_eV": -1.43, "lower_mark_eV": -3.6, "upper_mark_eV": -0.4}, "Cu 3d": {"electrons_per_atom": 9.8, "centre_eV": -3.0, "lower_mark_eV": -4.5, "upper_mark_eV": -1.6}}, "states_at_the_fermi_level_per_eV_per_atom": 0.47, "mean_states_per_eV_per_atom_in_ranges_from_the_fermi_level": {"−1.5 to 0 eV": 1.46, "−0.3 to 0 eV": 0.56, "0 to 0.3 eV": 0.43, "0 to 1.5 eV": 0.33}, "shares_at_the_fermi_level_percent": {"Ni 3d": 50, "Cu 3d": 18, "the rest": 32}, "states_at_the_fermi_level_per_eV_per_atom_of_its_element": {"Ni 3d": 0.94, "Cu 3d": 0.11}}, "ground_state": {"method": "r²SCAN", "program": "our DFT code", "energy_above_hull_meV_per_atom": 68, "magnetic_order": "none"}, "notes_on_the_results": {"notes": ["Within 1.5 eV of the Fermi level the density of states, per eV and atom and averaged over about 0.1 eV, is highest (2.17) at −1.10 eV. Within 1.5 eV of the Fermi level it is lowest (0.25) at +1.15 eV.", "The remaining notes are on the crystal's structure and ground state.", "Another structure of this formula, one built by analogy with a form of PdCu₃, in space group P4/mmm, lies 42 meV per atom below the crystal."]}, "run_times": {"this_property": ["Our DFT code, r²SCAN single point with density of states (4 atoms, 15×15×15 k-mesh, 28×28×28 k-mesh for the density of states): 19 s on 16 vCPUs (AMD EPYC)."]}}